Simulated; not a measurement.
{"formula": "Sr3Pt2Sn3", "space_group": "C2/m", "property": "plasma frequency and Fermi velocity", "method": {"name": "r²SCAN", "program": "The DFT code and BoltzTraP2 26.3.1", "known_error": "In our tests on 28 metals, its plasma frequencies missed the measured ones by 13% in the median and were mostly too high, most of all in the magnets Fe and FeSn, at 1.7 and 2.6 times the measured."}, "notes": ["BoltzTraP2 interpolated the bands from 684 irreducible k-points. The sums over the Fermi surface are at 300 K, without spin–orbit coupling. The plasma frequency is Drude's, unscreened. All electrons are taken to have one mean free path λ, which isn't calculated. Correlations that make electrons heavier are left out."], "structure": {"cell": {"a": 17.539, "b": 4.649, "c": 5.689, "beta": 101.96}, "sites": [["Sr", "2a", 0, 0, 0], ["Sr", "4i", 0.1581, 0, 0.5702], ["Pt", "4i", 0.217, 0, 0.0964], ["Sn", "2d", 0, 0.5, 0.5], ["Sn", "4i", 0.3569, 0, 0.9392]], "relaxed_in": "r²SCAN", "starting_structure": "a calculated one from the Alexandria database"}, "values": {"plasma_frequency_eV": 3.28, "rms_fermi_velocity_1e5_m_per_s": 4.85, "resistivity_times_mean_free_path_1e-16_ohm_m2": 24.0, "lowest_plasma_frequency_eV": 2.63, "highest_plasma_frequency_eV": 3.61, "resistivity_times_mean_free_path_along_best_axis_1e-16_ohm_m2": 19.3, "resistivity_times_mean_free_path_along_worst_axis_1e-16_ohm_m2": 36.6}, "ground_state": {"method": "r²SCAN", "program": "dft", "energy_above_hull_meV_per_atom": 80, "magnetic_order": "none"}, "notes_on_the_results": {"notes": ["The plasma frequency is 3.61 eV along b, 3.52 at 20° from a and 2.63 at 20° from the normal to the ab plane, with a root mean square of 3.28. On their own k-mesh, these sums have 0.50 states per eV and atom at the Fermi level.", "The resistivity times λ is 19.3 × 10⁻¹⁶ Ω m² along b, 21.8 at 17° from a and 36.6 at 17° from the normal to the ab plane, with a harmonic mean of 24.0.", "The remaining notes are on the crystal's structure and ground state.", "Another structure of this formula, one from Alexandria in space group Cmcm, lies 55 meV per atom below the crystal."]}, "run_times": {"this_property": ["r²SCAN single point with band energies, 5 runs (8 atoms, 240 k-points): from 11 s (bands at 94 k-points) to 34 s (bands at 684 k-points) on 16 vCPUs, summing to 96 s.", "BoltzTraP2, band interpolation and Boltzmann transport, 3 runs (8 atoms, 5 bands): from 3 s (94 irreducible k-points) to 5 s (684 irreducible k-points) on 4 vCPUs (Intel Xeon), summing to 13 s.", "Together these used 26 vCPU-minutes."]}}